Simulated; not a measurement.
{"formula": "MnSc3Se6", "space_group": "R-3", "property": "magnetic ordering temperature, exchange couplings and magnons", "method": {"name": "r²SCAN fit to collinear orders' energies, with a classical Monte Carlo", "program": "The DFT code and UppASD 6.0.2", "known_error": "On insulators in our tests, it came within a quarter of the measured ordering temperature for 8 of 17, and was mostly too high."}, "notes": ["The couplings are from the energies of collinear orders, with the relaxed crystal held. 10 runs were made, in cells of up to 40 atoms. The k-meshes have 24 to 54 points.", "The Curie–Weiss temperature is much rougher than an ordering temperature, and can have the wrong sign where couplings compete.", "A coupling's neighbours are the number of such pairs that an atom of its first site has, on average.", "For Cr, Mn, Fe and Ni, r²SCAN's couplings are about 1.2 to 2.2 times too strong (judging by Alaei et al., arXiv:2504.15764). Classical spins order too low, which partly hides that in the temperature.", "An element's sites are numbered as they come in the structure.", "The remaining notes are on the crystal's structure and ground state.", "r²SCAN can choose the wrong magnetic order, or give one to a crystal that really has none."], "caution": "The crystal's structure or ground state is in some doubt; see the notes after the results.", "structure": {"cell": {"a": 11.079, "c": 13.514}, "sites": [["Mn", "3a", 0, 0, 0], ["Mn", "3b", 0, 0, 0.5], ["Sc", "18f", 0.0579, 0.274, 0.206], ["Se", "18f", 0.0118, 0.2105, 0.3965], ["Se", "18f", 0.0352, 0.1893, 0.8804]], "relaxed_in": "r²SCAN", "starting_structure": "a calculated one from the Alexandria database"}, "values": {"curie_temperature_K": 73, "mean_field_temperature_K": 99, "curie_weiss_temperature_K": 83, "model_keeps_the_order": true, "magnon_bandwidth_meV": 28, "spin_wave_stiffness_meV_Å2": 88, "exchange_stiffness_pJ_per_m": 0.59, "mean_spins_with_what_they_induce_μB": {"Mn1": 3.0, "Mn2": 5.0}, "chief_couplings": [{"pair": "Mn1–Mn2", "distance_Å": 6.76, "neighbours": 2, "J_meV": 0.84}, {"pair": "Mn1–Mn2", "distance_Å": 6.78, "neighbours": 6, "J_meV": 4.06}, {"pair": "Mn1–Mn1", "distance_Å": 7.82, "neighbours": 6, "J_meV": 0.26}, {"pair": "Mn2–Mn2", "distance_Å": 7.82, "neighbours": 6, "J_meV": -0.46}]}, "ground_state": {"method": "r²SCAN", "program": "dft", "energy_above_hull_meV_per_atom": 109, "magnetic_order": "ferromagnetic"}, "notes_on_the_results": {"notes": ["They are fitted to E = −Σ J e·e over pairs of unit vectors, so a positive J favours parallel spins. There are 4 couplings, out to 7.8 Å, which take in those of longer bonds. The fit misses the energies by 0.17 meV per spin, where those energies span 26 meV per spin.", "All of one atom's couplings add up to: Mn1 +27.6, Mn2 +23.2 meV.", "In the model this order is stable against every small turn, so no spiral, canting or other order lies lower.", "The magnons are from linear spin-wave theory without anisotropy. Their stiffness is the geometric mean of three principal values that run from 47 to 120 meV Å².", "With the same couplings, quantum spins that all had one S would have mean-field and Curie–Weiss temperatures (S + 1)/S times as large as these classical ones. But the model's moments differ in size, and if the real spins do too, no such factor holds.", "The remaining notes are on the crystal's structure and ground state.", "Calculated moments can open a gap as narrow as this crystal's in one that is really a metal, as r²SCAN's do in TaSe₂, though a real gap may also be wider."]}, "run_times": {"this_property": ["r²SCAN single point, 10 runs (spin-polarised): from 13 s (20 atoms, 54 k-points) to 73 s (40 atoms, 24 k-points) on 16 vCPUs, summing to 6.2 min.", "UppASD, classical Heisenberg Monte Carlo temperature scan with the model's ground state and spin waves (2 spins and 14 couplings per cell, supercells of some thousands of spins): 16 s on 16 vCPUs (Intel Xeon).", "Together these used 1.7 vCPU-hours."]}}